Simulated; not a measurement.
{"formula": "BiRhSe", "space_group": "P2_13", "property": "Pockels effect", "method": {"name": "r²SCAN perturbation theory for χ⁽²⁾, the Raman tensors, the Born charges and the vibrations at Γ, in a clamped cell at 0 K and at low optical frequency", "program": "The DFT code, with our own scripts for combining those by Veithen, Gonze and Ghosez's formula", "known_error": "In our tests on three crystals whose gaps in r²SCAN are under 1.5 eV, CdSe's r was 0.9 times the measured one, GaAs's 1.4 times, and CuCl's had the wrong sign."}, "notes": ["r is in Voigt's notation, with x, y and z along a, b and c. Symmetry gives the entries that aren't listed, and all change sign in the inverted crystal.", "Each largest value is over all polarisations of the light and directions of the field. The field's sense, which isn't given, is the one that makes r positive, and its parts' signs follow that.", "A field E changes the refractive index n by −n³rE/2.", "A direction in square brackets is a lattice vector's.", "If spin–orbit coupling, which this response leaves out, makes the real gap narrower than r²SCAN's is without it, the electrons' response is probably larger, and if it closes or inverts the gap these values don't hold.", "The tests that give the known error had no compound of Bi.", "The remaining notes are on the crystal's structure and ground state.", "Without spin–orbit coupling, the gap in r²SCAN of a compound of Pb, Bi or Po can be far wider than the real one, as it is in PbTe and Bi₂Te₃.", "With spin–orbit coupling a gap in r²SCAN is usually too narrow, so it needn't be nearer the real one than the gap without."], "structure": {"cell": {"a": 6.34}, "sites": [["Bi", "4a", 0.371, 0.371, 0.371], ["Rh", "4a", 0.0125, 0.0125, 0.0125], ["Se", "4a", 0.622, 0.622, 0.622]], "relaxed_in": "r²SCAN", "starting_structure": "a calculated one from the Materials Project"}, "values": {"largest_r_pm_per_V": 1.71, "largest_n3r_pm_per_V": 241, "largest_n3r_over_the_permittivity_along_the_field_pm_per_V": 6.88, "of_the_largest_r": {"light_polarised": "along [111]", "field": "along [111]", "electrons_part_pm_per_V": 1.36, "ions_part_pm_per_V": 0.35, "clamped_permittivity_along_the_field": 35.0, "vibrations_that_give_most": [{"frequency_cm-1": 148, "part_pm_per_V": 0.3, "kinetic_energy": "45% on Se, 36% on Bi and 19% on Rh"}, {"frequency_cm-1": 83, "part_pm_per_V": 0.11, "kinetic_energy": "67% on Bi, 17% on Rh and 16% on Se"}, {"frequency_cm-1": 220, "part_pm_per_V": -0.1, "kinetic_energy": "57% on Rh and 38% on Se"}]}, "r_pm_per_V": {"r41": 1.48}, "electrons_parts_pm_per_V": {"r41": 1.18}, "ions_parts_pm_per_V": {"r41": 0.3}, "refractive_index": 5.202}, "ground_state": {"method": "r²SCAN", "program": "dft", "energy_above_hull_meV_per_atom": 0, "magnetic_order": "none"}, "notes_on_the_results": {"notes": ["The electrons' response keeps r²SCAN's own gap, which is about 0.6 eV on its k-mesh, though a mesh can miss the band edges. The cell is clamped, as above its acoustic resonances, so the part that a piezoelectric strain adds is left out.", "The product n³r is largest for about the same light and field as r.", "The ratio of n³r to the clamped permittivity along the field is largest for about the same light and field as r."]}, "run_times": {"this_property": ["r²SCAN DFPT Raman tensors and χ⁽²⁾ with their ground state (12 atoms, 4×4×4 k-mesh, 7×7×7 k-mesh for the density and further k-points of its own for the field's response): 4.7 min on 16 vCPUs (AMD EPYC).", "r²SCAN DFPT Γ-point phonons, permittivity and Born charges with their ground state (12 atoms, 250 k-points, further k-points of its own for the field's response): 1.9 min on 16 vCPUs (AMD EPYC).", "Together these used 1.7 vCPU-hours."]}}